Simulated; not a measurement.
{"formula": "Rb2PdI2Cl2", "space_group": "Pmm2", "property": "Bader charges", "method": {"name": "r²SCAN+rVV10, with Bader's analysis of the density", "program": "our DFT code", "known_error": "In our tests on over 100 crystals, our DFT code's and VASP's mean charges of an element differed by 0.01 e in the median, and by about 0.3 e at most, in perchlorates, where our DFT code's match a calculation with all the electrons."}, "notes": ["A Bader charge is not an oxidation state: in a salt it's usually smaller, and in an alloy it also counts how the atoms share the space.", "Our own script averages the atoms' charges, and gives any maximum of the density on a bond between two like atoms of a non-metal or metalloid to those atoms.", "The values leave out spin–orbit coupling.", "The remaining notes are on the crystal's structure and ground state.", "In our tests on compounds of Rh, Ir, Pd, Pt or Au with oxygen or a halogen, the gap in r²SCAN+rVV10 was typically 30 to 50% narrower than HSE06's, which may itself be too wide."], "structure": {"cell": {"a": 4.457, "b": 7.651, "c": 7.627}, "sites": [["Rb", "1a", 0, 0, 0], ["Rb", "1b", 0, 0.5, 0.3987], ["Pd", "1c", 0.5, 0, 0.4517], ["I", "2h", 0.5, 0.2394, 0.6916], ["Cl", "2h", 0.5, 0.2198, 0.2311]], "relaxed_in": "r²SCAN+rVV10", "starting_structure": "a calculated one from the Open Quantum Materials Database"}, "values": {"mean_charges_e": {"Rb": 0.85, "Pd": 0.37, "I": -0.38, "Cl": -0.65}, "mean_basin_volumes_Å3": {"Rb": 28.0, "Pd": 24.3, "I": 47.6, "Cl": 32.7}}, "ground_state": {"method": "r²SCAN+rVV10", "program": "our DFT code", "energy_above_hull_meV_per_atom": 53, "magnetic_order": "none"}, "notes_on_the_results": {"notes": ["The basins leave out 7% of the cell, where the density is under 0.001 electrons per bohr³."]}, "run_times": {"this_property": ["Our DFT code, r²SCAN+rVV10 single point with Bader charges (7 atoms, 160 k-points): 46 s on 4 vCPUs (Intel Xeon)."]}}